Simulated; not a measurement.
{"formula": "PtAl", "space_group": "P2_13", "property": "formation and cohesive energy", "units": {"formation energy": "eV per atom", "cohesive energy": "eV per atom"}, "notes": ["These energies are for 0 K, without zero-point motion, and without spin–orbit coupling unless their method names it.", "The starting structure is a calculated one from the Materials Project, with 8 atoms in the primitive cell.", "A method without structure_from relaxed the crystal itself. Its time sums all of its runs on this crystal, with any search of magnetic orders. A method with structure_from starts from that ground state, whose runs its time leaves out, and so does one with relaxed_again_from, which then relaxes the crystal by its own method. Runs on elements and free atoms, which many crystals share, are mostly left out too. Machines differ, so like runs' times can differ severalfold. K-points are counted before symmetry."], "calculated": {"learned potentials": [{"method": "MACE-MPA-0 (a learned potential that was trained on PBE), at its own relaxed structure and not DFT's", "program": "UPET 0.3.1; MACE 0.3.16; ASE 3.30", "values": {"formation energy": -1.058}, "vCPU_hours": 0.32, "longest_run": "The learned potentials MACE-MPA-0, PET-MAD, PET-OMat and PET-OMATPES, relaxation in each (24 atoms): 39 s on 4 vCPUs (AMD EPYC)", "time_is_shared_with": ["PET-MAD", "PET-OMATPES", "PET-OMat"]}, {"method": "PET-MAD (a learned potential that was trained on r²SCAN), at its own relaxed structure and not DFT's", "program": "UPET 0.3.1; MACE 0.3.16; ASE 3.30", "values": {"formation energy": -1.106}, "vCPU_hours": 0.32, "longest_run": "The learned potentials MACE-MPA-0, PET-MAD, PET-OMat and PET-OMATPES, relaxation in each (24 atoms): 39 s on 4 vCPUs (AMD EPYC)", "time_is_shared_with": ["PET-OMATPES", "PET-OMat", "MACE-MPA-0"]}, {"method": "PET-OMat (a learned potential that was trained on PBE), at its own relaxed structure and not DFT's", "program": "UPET 0.3.1; MACE 0.3.16; ASE 3.30", "values": {"formation energy": -1.051}, "vCPU_hours": 0.32, "longest_run": "The learned potentials MACE-MPA-0, PET-MAD, PET-OMat and PET-OMATPES, relaxation in each (24 atoms): 39 s on 4 vCPUs (AMD EPYC)", "time_is_shared_with": ["PET-MAD", "PET-OMATPES", "MACE-MPA-0"]}, {"method": "PET-OMATPES (a learned potential that was trained on r²SCAN), at its own relaxed structure and not DFT's", "program": "UPET 0.3.1; MACE 0.3.16; ASE 3.30", "values": {"formation energy": -1.116}, "vCPU_hours": 0.32, "longest_run": "The learned potentials MACE-MPA-0, PET-MAD, PET-OMat and PET-OMATPES, relaxation in each (24 atoms): 39 s on 4 vCPUs (AMD EPYC)", "time_is_shared_with": ["PET-MAD", "PET-OMat", "MACE-MPA-0"]}], "the local density approximation": [{"method": "LDA", "program": "our DFT code", "notes": ["Its PAW files were made for PBE, and in tests two programs' LDA formation energies typically differed by 0.01 eV per atom, and by 0.02 in oxides."], "values": {"formation energy": -1.077}, "vCPU_hours": 0.074, "longest_run": "Our DFT code, LDA single point with band energies (8 atoms, 432 k-points, bands at 121 k-points): 18 s on 4 vCPUs (Intel Xeon)"}], "GGAs": [{"method": "AM05", "program": "VASP 6.6.1", "values": {"formation energy": -1.039}}, {"method": "BLYP", "program": "our DFT code", "values": {"formation energy": -1.069}, "vCPU_hours": 0.077, "longest_run": "Our DFT code, BLYP single point with band energies (8 atoms, 432 k-points, bands at 139 k-points): 19 s on 4 vCPUs (Intel Xeon)"}, {"method": "PBE", "program": "VASP 6.6.1", "values": {"formation energy": -1.04}}, {"method": "PBE", "program": "our DFT code", "values": {"formation energy": -1.036}, "vCPU_hours": 0.087, "longest_run": "Our DFT code, PBE single point with band energies (8 atoms, 432 k-points, bands at 121 k-points): 19 s on 4 vCPUs (Intel Xeon)"}, {"method": "PBEsol", "program": "our DFT code", "values": {"formation energy": -1.049}, "vCPU_hours": 0.073, "longest_run": "Our DFT code, PBEsol single point with band energies (8 atoms, 432 k-points, bands at 121 k-points): 17 s on 4 vCPUs (Intel Xeon)"}, {"method": "PBEsol", "program": "VASP 6.6.1", "values": {"formation energy": -1.054}}, {"method": "revPBE", "program": "our DFT code", "values": {"formation energy": -1.029}, "vCPU_hours": 0.083, "longest_run": "Our DFT code, revPBE single point with band energies (8 atoms, 432 k-points, bands at 139 k-points): 20 s on 4 vCPUs (Intel Xeon)"}, {"method": "RPBE", "program": "our DFT code", "values": {"formation energy": -1.026}, "vCPU_hours": 0.082, "longest_run": "Our DFT code, RPBE single point with band energies (8 atoms, 432 k-points, bands at 139 k-points): 19 s on 4 vCPUs (Intel Xeon)"}], "GGAs with dispersion forces": [{"method": "BEEF-vdW", "program": "VASP 6.6.1", "values": {"formation energy": -1.011}, "notes_on_the_results": {"notes": ["Its formation energy is from fcc Pt (space group Fm-3m, ferromagnetic in BEEF-vdW, unlike the real metal) and fcc Al (space group Fm-3m)."]}}, {"method": "optB86b-vdW", "program": "VASP 6.6.1", "values": {"formation energy": -1.042}}, {"method": "optB88-vdW", "program": "VASP 6.6.1", "values": {"formation energy": -1.058}}, {"method": "PBE+D3", "program": "our DFT code", "values": {"formation energy": -1.054}, "vCPU_hours": 0.083, "longest_run": "Our DFT code, PBE+D3 relaxation (8 atoms, 432 k-points, 5 steps): 18 s on 4 vCPUs (Intel Xeon)"}, {"method": "rev-vdW-DF2", "program": "VASP 6.6.1", "values": {"formation energy": -1.046}}, {"method": "revPBE+D3", "program": "our DFT code", "values": {"formation energy": -1.063}, "vCPU_hours": 0.08, "longest_run": "Our DFT code, revPBE+D3 single point with band energies (8 atoms, 432 k-points, bands at 121 k-points): 18 s on 4 vCPUs (Intel Xeon)"}, {"method": "rVV10", "program": "VASP 6.6.1", "values": {"formation energy": -0.979}}, {"method": "vdW-DF-cx", "program": "VASP 6.6.1", "values": {"formation energy": -1.042}}, {"method": "vdW-DF2", "program": "VASP 6.6.1", "values": {"formation energy": -0.991}}, {"method": "vdW-DF3-opt2", "program": "VASP 6.6.1", "values": {"formation energy": -1.047}}, {"method": "BEEF-vdW, with its ensemble's spread", "program": "VASP 6.6.1", "relaxed_again_from": "r²SCAN", "uncertainty_of_the_calculation": {"formation energy": 0.11}, "values": {"formation energy": -1.011}}], "meta-GGAs": [{"method": "LAK", "program": "VASP 6.6.1", "notes": ["Its formation energy is from fcc Pt (space group Fm-3m, ferromagnetic in LAK, unlike the real metal) and fcc Al (space group Fm-3m)."], "values": {"formation energy": -1.072}}, {"method": "MS2", "program": "VASP 6.6.1", "values": {"formation energy": -1.06}}, {"method": "OFR2", "program": "VASP 6.6.1", "notes": ["In our tests this functional took one or more elements, which it isn't run on, to energies that seem too low by over 0.1 eV per atom. A compound could do the same."], "values": {"formation energy": -1.045}}, {"method": "revTPSS", "program": "VASP 6.6.1", "notes": ["In our tests this functional took one or more elements, which it isn't run on, to energies that seem too low by over 0.1 eV per atom. A compound could do the same."], "values": {"formation energy": -1.021}}, {"method": "r²SCAN", "program": "our DFT code", "values": {"formation energy": -1.11, "cohesive energy": 5.75}, "vCPU_hours": 0.08, "longest_run": "Our DFT code, r²SCAN single point with band energies (8 atoms, 432 k-points, bands at 121 k-points): 16 s on 4 vCPUs (AMD EPYC)"}, {"method": "r²SCAN", "program": "VASP 6.6.1", "values": {"formation energy": -1.115, "cohesive energy": 5.74}}, {"method": "r²SCAN", "program": "ABINIT 10.8.3", "values": {"formation energy": -1.116}}, {"method": "r²SCAN+D3", "program": "our DFT code", "values": {"formation energy": -1.118}, "vCPU_hours": 0.091, "longest_run": "Our DFT code, r²SCAN+D3 single point with band energies (8 atoms, 432 k-points, bands at 121 k-points): 22 s on 4 vCPUs (Intel Xeon)"}, {"method": "r²SCAN+D4", "program": "our DFT code", "values": {"formation energy": -1.114}, "vCPU_hours": 0.089, "longest_run": "Our DFT code, r²SCAN+D4 single point with band energies (8 atoms, 432 k-points, bands at 121 k-points): 19 s on 4 vCPUs (Intel Xeon)"}, {"method": "r²SCAN+rVV10", "program": "our DFT code", "values": {"formation energy": -1.091, "cohesive energy": 6.02}, "vCPU_hours": 0.11, "longest_run": "Our DFT code, r²SCAN+rVV10 single point with band energies (8 atoms, 432 k-points, bands at 121 k-points): 18 s on 4 vCPUs (Intel Xeon)"}, {"method": "r²SCAN-L", "program": "VASP 6.6.1", "notes": ["In our tests this functional took one or more elements, which it isn't run on, to energies that seem too low by over 0.1 eV per atom. A compound could do the same."], "values": {"formation energy": -1.016}}, {"method": "SCAN", "program": "VASP 6.6.1", "notes": ["Its formation energy is from fcc Pt (space group Fm-3m, ferromagnetic in SCAN, unlike the real metal) and fcc Al (space group Fm-3m)."], "values": {"formation energy": -1.302}}, {"method": "r²SCAN+rVV10, corrected for spin–orbit coupling", "program": "our DFT code", "structure_from": "r²SCAN+rVV10", "spin_orbit_shift_from": {"formation energy": "r²SCAN+rVV10+SOC in our DFT code", "cohesive energy": "r²SCAN+rVV10+SOC in our DFT code"}, "values": {"formation energy": -1.06, "cohesive energy": 5.73}, "vCPU_hours": 0.076, "longest_run": "Our DFT code, r²SCAN+rVV10+SOC single point with density of states (8 atoms, 250 k-points, 2,000-point k-mesh for the density of states): 17 s on 16 vCPUs (AMD EPYC)"}, {"method": "r²SCAN, corrected for spin–orbit coupling", "program": "our DFT code", "structure_from": "r²SCAN", "spin_orbit_shift_from": {"formation energy": "r²SCAN+SOC in our DFT code", "cohesive energy": "r²SCAN+SOC in our DFT code"}, "values": {"formation energy": -1.079, "cohesive energy": 5.45}, "vCPU_hours": 0.067, "longest_run": "Our DFT code, r²SCAN+SOC single point with density of states (8 atoms, 250 k-points, 2,000-point k-mesh for the density of states): 15 s on 16 vCPUs (AMD EPYC)"}], "hybrid functionals": [{"method": "B3LYP", "program": "our DFT code", "values": {"formation energy": -1.249}, "vCPU_hours": 1.2, "longest_run": "Our DFT code, B3LYP single point (8 atoms, 5×5×5 k-mesh, spin-polarised): 2.5 min on 16 vCPUs (AMD EPYC)", "notes_on_the_results": {"notes": ["Its formation energy is from fcc Pt (space group Fm-3m, ferromagnetic in the lowest state that our search found in B3LYP, unlike the real metal) and fcc Al (space group Fm-3m)."]}}, {"method": "HSE06", "program": "our DFT code", "notes": ["Its formation energy is from fcc Pt (space group Fm-3m, ferromagnetic in the lowest state that our search found in HSE06, unlike the real metal; the moments lower it by about 40 meV per atom) and fcc Al (space group Fm-3m)."], "values": {"formation energy": -1.22}, "vCPU_hours": 0.54, "longest_run": "Our DFT code, HSE06 relaxation (8 atoms, 5×5×5 k-mesh, 5 steps): 43 s on 16 vCPUs (AMD EPYC)"}, {"method": "HSE06", "program": "VASP 6.6.1", "notes": ["Its formation energy is from fcc Pt (space group Fm-3m, ferromagnetic in the lowest state that our search found in HSE06, unlike the real metal; the moments lower it by about 40 meV per atom) and fcc Al (space group Fm-3m)."], "values": {"formation energy": -1.23}}, {"method": "HSE06+D3", "program": "our DFT code", "values": {"formation energy": -1.244}, "vCPU_hours": 1.3, "longest_run": "Our DFT code, HSE06+D3 single point (8 atoms, 5×5×5 k-mesh, spin-polarised): 2.3 min on 16 vCPUs (Intel Xeon)", "notes_on_the_results": {"notes": ["Its formation energy is from fcc Pt (space group Fm-3m, ferromagnetic in the lowest state that our search found in HSE06+D3, unlike the real metal; the moments lower it by about 40 meV per atom) and fcc Al (space group Fm-3m)."]}}, {"method": "HSEsol", "program": "our DFT code", "values": {"formation energy": -1.232}, "vCPU_hours": 0.91, "longest_run": "Our DFT code, HSEsol single point (8 atoms, 5×5×5 k-mesh, spin-polarised): 84 s on 16 vCPUs (AMD EPYC)", "notes_on_the_results": {"notes": ["Its formation energy is from fcc Pt (space group Fm-3m, ferromagnetic in the lowest state that our search found in HSEsol, unlike the real metal) and fcc Al (space group Fm-3m)."]}}, {"method": "PBE0", "program": "our DFT code", "values": {"formation energy": -1.25}, "vCPU_hours": 0.84, "longest_run": "Our DFT code, PBE0 single point (8 atoms, 5×5×5 k-mesh, spin-polarised): 72 s on 16 vCPUs (Intel Xeon)", "notes_on_the_results": {"notes": ["Its formation energy is from fcc Pt (space group Fm-3m, ferromagnetic in the lowest state that our search found in PBE0, unlike the real metal) and fcc Al (space group Fm-3m)."]}}, {"method": "r²SCANh", "program": "our DFT code", "values": {"formation energy": -1.199}, "vCPU_hours": 0.8, "longest_run": "Our DFT code, r²SCANh single point (8 atoms, 5×5×5 k-mesh, spin-polarised): 88 s on 16 vCPUs (Intel Xeon)", "notes_on_the_results": {"notes": ["Its formation energy is from fcc Pt (space group Fm-3m, ferromagnetic in the lowest state that our search found in r²SCANh, unlike the real metal) and fcc Al (space group Fm-3m)."]}}, {"method": "HSE06, corrected for spin–orbit coupling", "program": "our DFT code", "structure_from": "HSE06", "spin_orbit_shift_from": {"formation energy": "r²SCAN+SOC in our DFT code"}, "notes": ["Its formation energy is from fcc Pt (space group Fm-3m, ferromagnetic in the lowest state that our search found in HSE06, unlike the real metal; the moments lower it by about 40 meV per atom) and fcc Al (space group Fm-3m)."], "values": {"formation energy": -1.189}, "vCPU_hours": 0.058, "longest_run": "Our DFT code, r²SCAN+SOC single point with density of states (8 atoms, 250 k-points, 2,000-point k-mesh for the density of states): 13 s on 16 vCPUs (AMD EPYC)"}], "the RPA": [{"method": "RPA", "program": "VASP 6.6.1", "structure_from": "r²SCAN", "uncertainty_of_the_calculation": {"formation energy": 0.03, "cohesive energy": 0.14}, "notes": ["The RPA's orbitals, r²SCAN's and not PBEsol's, were chosen here partly because they matched measured energies and volumes slightly better, in tests that may have included this crystal."], "values": {"formation energy": -1.09, "cohesive energy": 5.5}}]}, "without_a_value": [{"methods": ["AFQMC on cohesion, on r²SCAN in our DFT code"], "why": "Our set-up doesn't run it: As it's set up here, AFQMC walks closed shells at one k-point, so it takes only an insulator without moments, and this crystal isn't one."}, {"methods": ["diffusion Monte Carlo on cohesion, on r²SCAN in our DFT code"], "why": "Our set-up doesn't run it: As it's set up here, diffusion Monte Carlo takes only an insulator without moments, and this crystal isn't one."}]}